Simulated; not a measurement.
{"film": "amorphous In–Ga–Zn oxide (In:Ga:Zn = 3:1:1)", "defect": "one added H", "method": "Plane-wave PAW DFT in VASP 6.6.1, with the potentials In_d, Ga_d_GW, Zn, O and H, at 450 eV, in a periodic amorphous cell of about 72 metal atoms, made self-consistent at the one k-point (¼, ¼, ¼). Each run begins with a rough one in PBEsol, which in a charged cell gives a BRMIX warning, as it starts from neutral atoms. Every run is a single point at a structure that r²SCAN relaxed in our DFT code, in a cell that a learned potential had quenched. A defect's structure is a minimum from a search about one site. It needn't be the lowest there, nor its charge the stable one. The cell has one defect for about 100 O, and a uniform background cancels any charge. Its O are matched to the perfect film's by the least movement, which also names any vacant site, and a distance from the defect is from the nearest of that site and its H. r²SCAN and LAK are meta-GGAs, and HSE06 is a screened hybrid. A shift is a core electron's binding energy, as XPS sees it, less its element's mean in the perfect cell. An initial-state shift has no hole, and is that of the depth of r²SCAN's 1s level, for the metals too. A shift with the hole comes from the cost in total energy of taking an electron from one atom's O 1s, In 3d, Ga 2p or Zn 2p shell and out of the cell, while the valence electrons relax, without spin, and the atoms and the other core electrons are held. That cost less the 1s level's depth is set against its mean over eight O, or two atoms of that metal, drawn at random from the perfect cell, and the difference is added to the initial-state shift. A defect's cell is aligned with the perfect one on the levels of the half of the atoms that lie furthest from the defect. The atoms described are any hydroxyl's O, the nearest metal to any H on metal and, where electrons are trapped, the nearby metal or pair of metals whose spheres gain most s electrons in r²SCAN. Beside an H, those must also match the metals that hold the electrons in our DFT code. If that leaves no O or no metal, the most changed one is added, which is that within 4 Å whose 1s level the defect moves most, up or down. In, Ga and Zn count as bonded to O within 2.65, 2.35 and 2.5 Å, and to H within 2.45, 2.2 and 2.25, and H to O within 1.3.", "film's_making": "The film is modelled by 8 cubic, periodic and stoichiometric cells of 168 atoms, with no surface and no hydrogen of their own. A learned potential cooled each from a melt, at 10 K/ps from 1,900 to 700 K, at no pressure. r²SCAN relaxed the cells to zero pressure, though a cube keeps a shear stress of about 1 GPa, and aged them: it put a vacancy (neutral, and +2) or a proton at each O, or a hydride beside each metal atom, relaxed, undid that and relaxed again, and kept any form that was over 0.04 eV lower with no O–O or metal–metal bond. A wider search can still find lower ones. A sputtered or ALD film isn't made so, and its structure may differ.", "known_errors": "An initial-state shift can have the wrong sign beside a defect: in our first 450 or so defects, r²SCAN's hole added 0.4 to 1.0 eV at a hydroxyl, and took 0.3 to 1.0 eV from a metal with trapped electrons, 0.2 ± 0.1 from a hydride's metal and 0.1 ± 0.2 from an O beside a vacancy. Beside a charged defect that was alone, with no free carriers, the shifts would be roughly 0.2 eV higher for each positive charge and lower for each negative one, which can be 100% of them, and that isn't added. The few drawn atoms leave the zero of the shifts with a hole unsure by about 0.04 eV, or 8% of a shift of 0.5 eV. In five defects' cells, a cutoff of 600 eV or four k-points moved r²SCAN's shifts by at most 0.01 eV, or 2% of their mean size. Between gases, such shifts were within about 5% of those of PySCF with all electrons, though each metal had only two or three gases. No larger cell was tried, and no second code has repeated a film.", "lab_check": "Against hydroxyls' measured O 1s shifts in eight crystalline hydroxides and oxyhydroxides, r²SCAN's were 14% (0.16 eV) off on average, mostly too small, which passes our bar of 25%. LAK's and HSE06's were 12% off. In amorphous InGaZnO₄, ZnGa₂O₄ and ZnAl₂O₄, seven separations of O 1s from a metal's line, less the same in that metal's own oxide, were 92% (0.23 eV) off in r²SCAN, which misses that bar, though the sources themselves scatter by 0.1 to 0.3 eV. The shifts of metal–metal bonds in GaSe and InSe had the right sign and were 33% too small, but are too few for a test. No shift at a vacancy or a hydride was checked.", "series": "XPS shifts: added H atoms in amorphous In–Ga–Zn oxide (In:Ga:Zn = 3:1:1)", "cell": {"name": "cell 3, site 118", "atoms_with_no_defect": "In42 Ga14 Zn14 O98", "side_Å": 13.0, "film's_density_g/cm³": 6.27}, "charge": "+1", "hydrogen_is": "a hydroxyl", "atoms_within_4_Å_of_the_defect_or_described_below,_by_their_numbers_in_this_cell,_xyz_in_Å": "H 168: 0.00 0.00 0.00; O 114: 0.87 0.26 0.34; O 157: -2.04 -0.83 -0.31; O 111: 0.42 -2.18 -1.23; Zn 59: -0.36 2.35 0.91; In 36: 1.94 -1.81 0.15; O 118: -1.79 1.96 -0.38; O 122: -0.86 1.08 2.34; O 160: 0.26 -2.27 1.48; Zn 65: -2.37 0.28 1.33; In 33: 1.02 0.07 2.57; O 101: 1.01 1.15 -2.31; Zn 69: -1.01 1.65 -2.05; In 41: 0.41 -0.87 -2.81; In 19: 2.58 1.37 -0.88; In 25: -1.62 -2.58 0.70; O 92: 1.37 3.00 0.19; O 84: 3.22 -0.65 -1.09; O 130: -1.49 -0.01 -3.14; O 107: 2.69 -1.08 1.98; Ga 46: -2.85 -0.74 -1.96; O 149: -2.43 -1.28 2.57", "atoms": [{"line": "O 1s of atom 114", "is": "a hydroxyl's O", "neighbours_(and_how_many_O_each_metal_has)": "In at 2.24 Å (5 O), In at 2.33 Å (6 O), In at 2.37 Å (6 O), Zn at 2.49 Å (5 O); H at 0.972 Å", "from_the_defect_Å": 0.97, "in_the_perfect_film": "In at 2.24 Å (6 O), In at 2.28 Å (5 O), In at 2.32 Å (6 O), Zn at 2.32 Å (5 O), In at 2.38 Å (6 O)", "moved_from_there_Å": 0.32, "initial-state_shift_in_r²SCAN_eV": 0.41, "of_which_the_change_from_the_perfect_film_eV": 0.98, "shift_with_the_hole_eV": {"r²SCAN": 1.15, "LAK": 1.29, "HSE06": 1.13}}, {"line": "In 3d of atom 19", "is": "the most changed metal within 4 Å", "neighbours": "O at 2.13, 2.14, 2.17, 2.19, 2.29 and 2.37 Å; nearest metal In at 3.32 Å", "from_the_defect_Å": 3.05, "in_the_perfect_film": "O at 2.08, 2.12, 2.15, 2.21, 2.24 and 2.30 Å; nearest metal In at 3.15 Å", "moved_from_there_Å": 0.22, "initial-state_shift_in_r²SCAN_eV": 0.07, "of_which_the_change_from_the_perfect_film_eV": 0.51, "shift_with_the_hole_eV": {"r²SCAN": 0.1, "LAK": 0.1, "HSE06": 0.09}}], "other_atoms_within_4_Å": {"columns": "the atom (and its neighbours), its distance from the defect in Å, its initial-state shift in r²SCAN, and the change in that from the perfect film, in eV", "rows": ["O 157 (InGaZn) 2.22 0.08 0.13", "O 111 (In2Ga, was In3Ga) 2.54 -0.04 -0.02", "Zn 59 (5 O) 2.55 -0.27 0.01", "In 36 (6 O) 2.65 -0.62 -0.11", "O 118 (InZn3, was InZn2) 2.68 -0.09 0.20", "O 122 (InZn3) 2.71 0.14 -0.09", "O 160 (In3, was In4) 2.72 -0.12 -0.10", "Zn 65 (5 O, was 4 O) 2.73 -0.07 -0.03", "In 33 (5 O, was 6 O) 2.76 -0.06 -0.03", "O 101 (In2GaZn, was In2Ga) 2.77 0.43 0.60", "Zn 69 (4 O) 2.82 0.44 -0.13", "In 41 (5 O) 2.97 0.34 0.26", "In 25 (5 O, was 6 O) 3.13 0.13 -0.09", "O 92 (In2GaZn) 3.30 0.36 0.10", "O 84 (In3) 3.46 -0.41 0.08", "O 130 (In2GaZn) 3.48 0.72 0.20", "O 107 (In2Ga) 3.51 -0.45 -0.02", "Ga 46 (4 O) 3.53 0.04 -0.07", "O 149 (In3Zn) 3.76 -0.33 -0.01"]}, "initial-state_shifts_in_r²SCAN_of_the_cell's_97_O_other_than_a_hydroxyl's": {"mean_change_from_the_perfect_film_of_the_11_within_4_Å_eV": 0.1, "greatest_eV": {"here": 0.88, "at_the_same_sites_in_the_perfect_film": 0.94}, "number_over_+0.8_eV": {"here": 2, "at_the_same_sites_in_the_perfect_film": 3}}, "rough_addition_to_the_shifts_beside_the_defect_if_it_were_alone,_with_no_background_or_free_carriers,_as_a_point_charge_in_the_film's_calculated_static_permittivity_eV": 0.18, "mean_seconds_for_one_hole_on_16_vCPUs,_with_the_last_two_starting_from_r²SCAN's_orbitals": {"the start in PBEsol": 207, "r²SCAN": 345, "LAK": 444, "HSE06": 2010}, "run_times": ["r²SCAN ground state, with core levels and field gradients, in VASP, 2 runs (168 to 169 atoms): 531 to 802 s each on 16 vCPUs (AMD EPYC, Intel Xeon).", "single points with a core hole in r²SCAN, then LAK, then HSE06, in VASP, 2 runs (169 atoms): 2,389 to 3,625 s each on 16 vCPUs (AMD EPYC).", "LAK ground state, with core levels and field gradients, in VASP (169 atoms): 1,071 s on 16 vCPUs (AMD EPYC).", "HSE06 ground state, with core levels and field gradients, in VASP (169 atoms): 2,648 s on 16 vCPUs (AMD EPYC)."]}